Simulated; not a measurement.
{"formula": "SrYAgSe3", "space_group": "P2_1/m", "property": "lattice thermal conductivity", "of": {"temperature_K": 300}, "method": {"name": "the phonons' Boltzmann equation with three-phonon, four-phonon and isotope scattering, and wave-like tunnelling between branches, on forces from r²SCAN+rVV10", "program": "The DFT code, phono3py 4.13 and FourPhonon 1.3, with our own scripts for the force constants", "known_error": "In our test of r²SCAN near 300 K on 44 crystals that are bonded in three dimensions, it lay typically 13% above single crystals' measured values and 50% above polycrystals', and one in ten was off by a factor of 2."}, "notes": ["The crystal is taken as perfectly ordered, and any mixing of its elements on one kind of site, as in a solid solution, would usually lower the conductivity, and greatly if their masses differ widely.", "The conductivity is a mean over directions, for the perfect lattice as it is at 0 K, whether or not that survives to this temperature.", "The force constants were fitted to the forces in 118 randomly displaced supercells, with Born charges found by perturbation theory with r²SCAN.", "The strongest bonds set the cubic forces' share, which says little of a loosely held atom.", "The carriers' medians are weighted by the heat that each mode carries, and that of the free path needn't be the product of the other two. These medians follow whichever modes still carry the heat, so more scattering can raise them.", "Branches are counted from the lowest at each wavevector.", "The phonons' mesh has 735 wavevectors, and a listed mode's share of the heat is that of all its equivalent wavevectors together. The modes nearest Γ also stand for the longer waves that the mesh misses, so their shares, and those of the lowest frequencies, depend on the mesh.", "Tunnelling between branches is in the conductivity, and is left out of the shares of the heat and of the medians.", "An element's sites are numbered in the order in which the structure lists them.", "Wavevectors q are in the reciprocal axes of the conventional cell.", "The remaining notes are on the crystal's structure and ground state.", "r²SCAN+rVV10 puts Cu's and Ag's filled d levels too high, so such a compound's gap is typically 0.6 to 1.1 eV too narrow, and can close."], "caution": "The crystal's structure or ground state is in some doubt; see the notes after the results.", "values": {"conductivity_W_per_m_K": 1.4, "conductivity_by_axis_W_per_m_K": {"a": 1.3, "b": 1.9, "c": 1.1}, "isotopically_pure_conductivity_W_per_m_K": 1.5, "conductivity_in_100_nm_grains_W_per_m_K": 1.1, "conductivity_by_axis_within_one_100_nm_grain_W_per_m_K": {"a": 0.93, "b": 1.5, "c": 0.77}, "frequency_below_which_heat_is_carried_in_100_nm_grains_cm-1": {"50%": 44, "90%": 138}, "percent_of_heat_by_the_lowest_three_branches_in_100_nm_grains": 53, "lattice_thermal_diffusivity_mm2_per_s": 0.94, "isochoric_heat_capacity_MJ_per_m3_K": 1.54, "heat_carriers": {"median_free_path_nm": 21, "median_speed_km_per_s": 1.9, "median_lifetime_ps": 11, "percent_of_heat_capacity_that_carries_half_the_heat": 0.75}, "frequency_below_which_heat_is_carried_cm-1": {"50%": 32, "90%": 123}, "percent_of_heat_by_frequency_cm-1": {"0 to 20": 23, "20 to 40": 37, "40 to 60": 9, "60 to 80": 7, "80 to 100": 6, "100 to 120": 7, "120 to 140": 4, "140 to 160": 2, "160 to 180": 2, "over 180": 3}, "percent_of_heat_by_branch": {"1": 25, "2": 21, "3": 20, "4": 3, "5": 3, "6": 2, "7 to 36": 27}, "modes_that_carry_the_most_heat": [{"branch": 3, "at": "q = (0, 1/15, 0)", "equivalent_wavevectors": 2, "frequency_cm-1": 23, "speed_km_per_s": 4.1, "lifetime_ps": 42, "percent_of_heat": 3.7}, {"branch": 1, "at": "q = (1/7, 0, 0)", "equivalent_wavevectors": 2, "frequency_cm-1": 13, "speed_km_per_s": 2.1, "lifetime_ps": 140, "percent_of_heat": 3.3}, {"branch": 1, "at": "q = (0, 0, 1/7)", "equivalent_wavevectors": 2, "frequency_cm-1": 10, "speed_km_per_s": 2.0, "lifetime_ps": 120, "percent_of_heat": 2.5}, {"branch": 1, "at": "q = (1/7, 1/15, 0)", "equivalent_wavevectors": 4, "frequency_cm-1": 16, "speed_km_per_s": 1.9, "lifetime_ps": 67, "percent_of_heat": 2.2}, {"branch": 3, "at": "q = (1/7, 0, 0)", "equivalent_wavevectors": 2, "frequency_cm-1": 19, "speed_km_per_s": 2.9, "lifetime_ps": 45, "percent_of_heat": 2.2}, {"branch": 1, "at": "q = (0, 1/15, 0)", "equivalent_wavevectors": 2, "frequency_cm-1": 12, "speed_km_per_s": 2.1, "lifetime_ps": 91, "percent_of_heat": 2.1}, {"branch": 3, "at": "q = (1/7, 0, −1/7)", "equivalent_wavevectors": 2, "frequency_cm-1": 25, "speed_km_per_s": 3.5, "lifetime_ps": 34, "percent_of_heat": 2.1}, {"branch": 3, "at": "q = (0, 1/15, 1/7)", "equivalent_wavevectors": 4, "frequency_cm-1": 30, "speed_km_per_s": 3.8, "lifetime_ps": 16, "percent_of_heat": 2.0}], "heat_capacity_weighted_anharmonic_linewidth_percent_of_frequency": 3.0, "cubic_forces_at_classical_thermal_displacements_percent_of_harmonic": 20, "four_phonon_percent_of_heat_carrying_phonons_scattering": 10, "tunnelling_percent_of_conductivity": 12}, "structure": {"cell": {"a": 8.379, "b": 4.149, "c": 9.244, "beta": 104.37}, "sites": [["Ag", "2e", 0.0893, 0.25, 0.0845], ["Sr", "2e", 0.2002, 0.25, 0.7439], ["Y", "2e", 0.6772, 0.25, 0.6649], ["Se", "2e", 0.0963, 0.25, 0.3713], ["Se", "2e", 0.5617, 0.25, 0.3439], ["Se", "2e", 0.7388, 0.25, 0.9836]], "relaxed_in": "r²SCAN+rVV10", "starting_structure": "a calculated one from the Open Quantum Materials Database"}, "ground_state": {"method": "r²SCAN+rVV10", "program": "dft", "energy_above_hull_meV_per_atom": 0, "magnetic_order": "none"}, "notes_on_the_results": {"notes": ["The conductivity would be 11% higher without four-phonon scattering, and unchanged in the relaxation-time approximation.", "Our own correction for the longest sound waves, which phono3py's mesh samples poorly, gives 13% of the conductivity.", "The grains' walls are taken to scatter every phonon. The conductivity in grains includes 0.18 W/(m K) of tunnelling, which was calculated again with the walls' scattering added to the modes' widths. The values by axis within one grain include tunnelling.", "Tunnelling isn't calculated again for the mean values without four-phonon scattering and with one isotope of each element, but is held at 0.18 W/(m K).", "By the fitted force constants, the lowest optical mode at Γ is 46 cm⁻¹, moving the atoms mostly along a, with 44% of its kinetic energy on Ag, 32% on Se (16% on Se3) and 16% on Sr; and the lowest mode of the waves that double the cell, at q = (1/2, 0, 1/2), is 21 cm⁻¹, with 43% of its kinetic energy on Se (27% on Se3 and 11% on Se2), 40% on Ag and 13% on Y. Under 40 cm⁻¹ the fit can be off by tens of cm⁻¹, and can hide a weak instability. A mode can be low because its atoms are heavy, so these shares needn't show which atom is held most loosely.", "A separate calculation of its harmonic spectrum, by frozen waves, found no imaginary mode at its own wavevectors.", "The remaining notes are on the crystal's structure and ground state.", "The crystal's relaxation moved far from the starting structure."]}, "run_times": {"this_property": ["Drawing of randomly displaced supercells: 1 s on 4 vCPUs (AMD EPYC).", "r²SCAN+rVV10 single point, 122 runs: from 7 s (36 atoms, 2×2×2 k-mesh) to 73 s (60 atoms, 18 k-points) on 16 vCPUs, summing to 50 min.", "r²SCAN DFPT permittivity and Born charges with their ground state (12 atoms, 72 k-points, further k-points of its own for the field's response): 92 s on 16 vCPUs (AMD EPYC).", "phono3py and FourPhonon, phonon Boltzmann transport with three-phonon scattering and randomly sampled four-phonon processes, after a fit of force constants to given forces (12 atoms, 735 three-phonon q-points): 5.0 min on 16 vCPUs (AMD EPYC).", "Together these used 15 vCPU-hours."]}}